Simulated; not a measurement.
{"film": "RuAl", "face": "RuAl(100)", "precursor": "Ru(chd)(CO)3", "co_reactants": ["Al(N(CH3)2)3", "H2"], "abbreviations": {"chd": "1,3-cyclohexadiene, C6H8", "C6H6": "benzene, C6H6"}, "about": "A calculated cycle of thermal atomic layer deposition (ALD), in growth on one face of the film itself, so it says nothing of nucleation on another material. Its values are calculated, and use a measurement only where they say so. The precursor and the process may never have been tried, and volatility wasn't calculated. * marks an adsorbed species, (g) a gas and (s) a solid. Formulas show which atoms are joined, and no multiple bonds.", "caveat": "In rev-vdW-DF2's tests of this slab with Cl, CO and an adatom, a finer k-mesh than the energies' moved an energy of adsorption by up to 0.02 eV (0.9%), a wider cell (where the site was the same) by 0.02 eV (0.9%), and more held layers by 0.02 eV (1.2%), where the percentages are of those energies' mean size.", "series": ["Thermal ALD on RuAl(100) with Al(N(CH3)2)3 and then H2, in which the metal's precursor changes", "Thermal ALD on RuAl(100) from Ru(chd)(CO)3, in which the co-reactant changes", "Thermal ALD from Ru(chd)(CO)3 and Al(N(CH3)2)3 and then H2, in which the film or its face changes"], "conditions": "Ru(chd)(CO)3 at 10 Pa for 2 s, then Al(N(CH3)2)3 at 100 Pa for 10 s, then H2 at 100 Pa for 10 s, each followed by 5 s in vacuum. Single Al(N(CH3)2)3 units are in equilibrium with larger molecules, which are taken to land as such units with no barrier.", "method": {"slab": "The slab was cut from the crystal at rev-vdW-DF2's lattice (a = 2.993 Å), and is 8.8 Å thick, with its lowest 57% of atoms held and Al outermost. In rev-vdW-DF2 it had the lowest surface energy of 8 endings of 5 low-index faces that aren't polar, each in its smallest cell, at chemical potentials midway between those of the film's equilibria with its two neighbouring solids.", "dft": "Plane-wave PAW DFT in our DFT code. Each adsorbed fragment and each step was calculated alone on a slab about 11 to 14 Å wide. Learned potentials proposed poses and paths, and rev-vdW-DF2 gave the structures and the adsorbates' harmonic vibrations. r²SCAN+rVV10, optB88-vdW and RPBE are single points on those. optB88-vdW is close kin to rev-vdW-DF2, so their agreement shows little. RPBE has no dispersion, and can leave a molecule unbound on those structures, which acts as a false barrier to its landing, so its kinetics means little for bulky precursors.", "network": "The steps were listed by rule: the loss of each ligand, the scissions of small fragments, chosen transfers of H and of ligands, and the ways to volatile products. A step outside that list may be faster. A metal complex or silane that any of our cycles doses is taken only in the pose in which it lands, even where a step makes it on the face. Some have a form that is lower by 0.2 to about 2 eV, so such a step can be far too slow. A larger ligand breaks down only by the one or two routes that a rough search with the learned potential PET-MAD found easiest, and takes H in one order. That choice matters: for one Ru precursor, adding other cycles' carbon fragments cut the growth 7 to 600 times, and the precursor's own deposition thousands of times. The co-reactant by itself runs on all this cycle's steps, which depend on the precursor's ligands, so its own deposit, and whether growth counts as self-limited, can differ greatly between cycles on one face.", "rates": "Harmonic transition-state theory, on the adsorbates' own modes less a saddle's lowest, with those under 50 cm⁻¹ raised to that, and ideal gases with their full entropy. There's no tunnelling, and equivalent paths count once. Diffusion and a molecule's landing in its adsorbed state are assumed to have no barrier. An atom joins or leaves a solid, with no barrier, as a bare adatom. On a flat face a lone one usually lies well above the solid, so the last ligand may leave more easily at a real step or island. A metal atom can also do so with one of the face's O, as at a kink, and in a further run with one halogen. Either can give etching, which may or may not be real. Where DFT's layers of a compound film's own elements, or of Al or Zn, gather into islands, atoms also pass straight between those and the solids, which can speed etching as well as growth, though a step's values are a lone adatom's. Other atoms first have to leave theirs.", "simulation": "Our own mean-field rate equations, with 15 sites a nm² and nothing fitted to measurements, ran from the clean face for up to 100 cycles. Residues can go on building up for thousands, so even a growth that isn't marked as still changing may later fall, or stop. By-products never return, one with a metal, Si or B but no C or H leaves no faster than its vapour pressure in that functional allows (where it isn't also a reactant, and the calculated solids and 100 Pa of O2 can make it up; RPBE's is often many powers of ten above the others', and can give false etching), and the face keeps its structure. In a cycle, residues stay on top and block the face, and a solid that their chemical potentials favour is only noted. The precursor was also run by itself, on the steps that all its cycles on this face share, and once more with its metal's carbides, nitrides, oxides and phosphides free to grow and one atomic layer of the film within reach. Any carbon of its own can also become graphite, with no barrier, in a third such run, and in no other. In those three its own O, and its N except on a nitride, are crowded as its other fragments are. No other solid has a surface of its own, so the model can miss the growth of an oxide that ends a real window. The cycles ended sooner only where they repeated exactly, or were very slow to integrate. Any others are marked as still changing if their deposit varied by over 5% plus 0.005 atoms a nm² in the last 30, unless they swing. A swing's mean can depend on the time steps. The metal and each calculated compound of the film's two elements can grow, with no barrier to nucleation or to mixing, though a bare metal atom reaches a compound only through its pure solid, and one atomic layer of the earlier film can react in each cycle, or in the whole of a reactant's run by itself. Many windows rest on that depth. Bare foreign adatoms that are under 1e-20 a site name no solid, unless the face also holds islands of them, or bare carbon chains.", "crowding": "A fragment's binding weakens as in DFT's layers of it, or of one with the same two or more atoms other than H, and steeply beyond the densest, which a small cell can make too sharp for a large ligand. Any other, and NH3, is raised by the layer's spreading pressure times its van der Waals footprint, and if it's volatile by at most its binding. Any attraction in DFT's layers is left out, unless single atoms gather into islands. A gas with a calculated vapour pressure counts as volatile above 1e-4 Pa, a sharp switch that can itself start or stop the growth. Only this cycle's own layers lend their curves, so another cycle on this face may crowd the same fragment differently. A molecule that may lie on top of the layer takes almost no room, so one that evaporates slowly can pile up past a layer. A metal complex's saddle is raised as its reactants are, and any other by the mean of its two sides. There are no hydrogen bonds between unlike species, so NH3 and H2O are hindered too much. In 5678 of our rev-vdW-DF2 calculations of a fragment or a saddle in a layer of another, made after this rule was chosen, the mean rise was 0.52 eV, and 0.80 eV by this rule, whose mean error was 0.50 eV (77% of the rises' mean size). 40% of those layers were of O, CO, Cl or F, and 75% on pure metals. A full layer can jam, since a step's products need their whole size in it, which can give a false lack of growth. Growth can be very sensitive to those sizes: making one residue 7% smaller cut one cycle's a hundredfold, and giving fragments that differ only in H their own sizes, in place of one, moved some onsets by over 200 K, in several functionals alike. The model also assumes that H crowds only H, that bare metal atoms crowd only each other, that a co-reactant's own O, N, halogen, Si, B, Al or Zn species crowd only each other (but for O beside a halide or oxide precursor), and that all the rest crowd each other. In DFT's layers those groups do crowd each other. The assumption stands in for a real layer's defects and for reactions on top of it, so the groups' amounts can add up to more than a real face holds. One further run has a single group. Where a layer was calculated in two cells, and its lone fragment binds more strongly in the wider one than in the narrower, that gain is left out, as is any smaller repulsion."}, "checks_against_measurements": ["This model missed our pass mark against published processes (70% of each outcome right, and temperatures within 50 K, better than guessing their median and 75% in order). So did an earlier version, whose cases guided its changes. It ran at its own doses, on flat faces, and is fitted to no case, but wasn't built blind to any. Growth counted, self-limited or not, at any temperature that the paper tried, unless one foreign solid stayed favoured. The figures are rev-vdW-DF2's. Its new cases are too few for a pass. Of 6 processes that grew the metal, it grew it in 3, but all of those are just old cases with one more dose. In 6 that grew an oxide or a nitride, it grew no metal, but nothing else either. For 7 precursors, its temperatures of decomposition were a mean 219 K from the published ones (42% of the absolute temperature; +162 K with its sign), or 120 K (23%; +40 K) if their carbon can become graphite, against 85 K for guessing their median. Many of the published ones are only upper bounds, and one is disputed. On the old cases, which are no test of the changes, it grew the metal in 19 of the 24 that did (RPBE in 4, and rev-vdW-DF2 in 2 if every adsorbate crowds every other), and wrongly in 3 of the 11 that didn't. It was off by 78 K (16%; +58 K) in 18 lowest reported temperatures of growth, against 47 K for guessing, and by 267 K (50%; +255 K) in 8 of decomposition, or 126 K (24%; +37 K) with graphite, against 86 K. Temperatures outside 50 to 650 °C count as those ends, and without graphite 9 of the 15 precursors didn't decompose below 650 °C. Most of the processes that grew the metal burn the ligands of Ru, Rh or Ir, and none confirms the model's growth from a chloride, or of a silicide or an aluminide.", "Against the tabulated enthalpies of 26 whole reactions of 12 precursors (halides, carbonyls and RuO₄), for each molecule of precursor, the mean absolute error was 1.57 eV (47% of the mean size) in rev-vdW-DF2, 1.59 (47%) in r²SCAN+rVV10, 1.94 (57%) in optB88-vdW and 1.76 (52%) in RPBE. Every one was too far uphill in every method, so the methods' spread doesn't show this error. VASP repeated three of them in all but RPBE, and was a further 0.05 to 0.36 eV uphill (2% to 13% of the error). In rev-vdW-DF2, 93 differences between them of over 0.3 eV (5.1 on average) were 15% off, and 95% had the right sign. So rev-vdW-DF2 missed our pass mark (0.5 eV and 15%). For 3 that burn two precursors' ligands, the mean absolute error was 5.53 eV (8.9% of the mean size) in rev-vdW-DF2, 4.46 (7.1%) in r²SCAN+rVV10, 5.67 (9.1%) in optB88-vdW and 4.88 (7.8%) in RPBE. So rev-vdW-DF2 missed our pass mark (the same).", "Against 15 barriers of small molecules on Ru, Rh, Ir and NiAl, derived from measurements (three are those of functionals that match molecular beams, one of them RPBE), the mean absolute error was 0.41 eV (46% of the mean size) in rev-vdW-DF2, 0.50 (55%) in r²SCAN+rVV10, 0.35 (39%) in optB88-vdW and 0.16 (18%) in RPBE. On average rev-vdW-DF2 put the 7 from the gas 0.56 eV (77%) too low, the 5 splittings on the surface 0.29 eV (31%) too low and the 3 recombinations 0.28 eV (22%) too high. In rev-vdW-DF2, 29 differences between them of over 0.2 eV (0.87 on average) were 58% off, and 86% had the right sign. So rev-vdW-DF2 missed our pass mark (0.2 eV and 25%, with differences under 50% off and 85% right in sign). RPBE met it. Trends between faces are barely tested. No measured case had a halogen, a precursor or a large ligand, or was on Mo or a silicide.", "Against 9 binding energies of H, O and small molecules on Ru, Rh and Ir, derived from measurements, the mean absolute error was 0.33 eV (29% of the mean size) in rev-vdW-DF2, 0.49 (43%) in r²SCAN+rVV10, 0.33 (29%) in optB88-vdW and 0.29 (25%) in RPBE. In rev-vdW-DF2, all of them were too strong. RPBE's error is mostly that of NH₃ and two alkanes, which it binds too weakly or not at all. In rev-vdW-DF2, 7 differences between them of over 0.2 eV (0.61 on average) were 25% off, and 100% had the right sign. So rev-vdW-DF2 missed our pass mark (0.2 eV and 25%, with differences under 50% off and 85% right in sign). Trends between faces are barely tested. No measured case had a halogen, a precursor or a large ligand, or was on Mo or a compound."], "this_network": {"fragments": 100, "steps": {"with a saddle": 142, "with no saddle on their lowest proposed path": 2, "with an estimated top": 4}, "layers": 20}, "how_steps_are_given": "Each functional's list is the reaction energy and the barrier (electronic, in eV), and log10 of the rate constant per second at 200, 300 and 400 °C. All are for the bare face, and count from reactants that lie apart, so crowding changes them. A rate is the constant times each reactant's coverage, and a landing's is for one site at its dose's pressure. The bonds and the prefactor are rev-vdW-DF2's, and the prefactor goes with the electronic barrier at 300 °C. The lists of fastest steps rank only scissions, chosen transfers and desorption, and not additions or most other reverse steps, which may be faster.", "cycle": {"simulation": "rev-vdW-DF2's at 400 °C", "outcome": "the cycles deposit an excess of the co-reactant's metal, off the film's composition, with solid C favoured; the co-reactant by itself, from the clean face, goes on depositing its own metal", "its last cycle's balance for each Ru atom, to two figures, without traces but with side reactions, which an endless supply of gas can make huge": "Ru(chd)(CO)3(g) + 250000 [Al(N(CH3)2)3]2(g) + 130000 Al(N(CH3)2)3(g) → 0.11 Ru4Al13(s) + 0.55 RuAl6(s) + 4600 Al(s) + 620000 AlH(N(CH3)2)2(g) + 2900 AlH2(N(CH3)2)(g) + 0.073 AlH3(g) + 0.29 chd(g) + 1.7 C6H6(g) + 6700 HN(CH3)2(g) + 630000 CH3NCH2(g) + 24 C2H4(g) + 1.5 CH3NH2(g) + 180 CH2NH(g) + 51 C2H2(g) + 0.48 HCN(g) + 3 CO(g) + 290 H2(g) + 24 CH3(g) + 4.6 CH4(g) + 0.29 NH3(g)", "route": "One closed route along that cycle's net flows, for one unit of RuAl6. Others run beside it, so its net reaction needn't be the balance. On balance this route takes up no H2.", "net": {"reaction": "Ru(chd)(CO)3(g) + 3 [Al(N(CH3)2)3]2(g) → RuAl6(s) + chd(g) + 9 HN(CH3)2(g) + 9 CH3NCH2(g) + 3 CO(g)", "electronic energy, and free energy at 200, 300 and 400 °C with each gas at 1 bar, in eV": {"rev-vdW-DF2": [21.41, 5.75, 2.76, -0.21], "r²SCAN+rVV10": [23.09, 7.43, 4.43, 1.46], "optB88-vdW": [23.05, 7.39, 4.39, 1.42], "RPBE": [13.62, -2.03, -5.03, -8.0]}, "agreement": "The functionals disagree on the sign at 300 °C, where they differ by up to 9.46 eV, or 228% of its mean size.", "by_other_methods": {"about": "Enthalpy at 298 K, partly from measurement. The gases and the solid's free atoms are in each method, in Gaussians, with rev-vdW-DF2's vibrations. The atoms condense by their elements' measured enthalpies of sublimation (CRC Handbook, 2000), and a compound forms from its elements in rev-vdW-DF2. It has no spin–orbit coupling, whose lowering of a heavy atom would put deposition further downhill. No rate or simulation uses it. Against the tabulated enthalpies of 12 reductions of gaseous halides and oxides by H₂, the mean absolute error was 0.46 eV (20% of the mean size) in ωB97M-V, 0.55 (23%) in ωB97M(2) and 0.35 (15%) in CCSD(T). So ωB97M-V missed our pass mark (0.5 eV and 15%). On the 26 reactions by which the slabs' methods were checked, the mean absolute error was 0.72 eV (21% of the mean size) in ωB97M-V, 0.85 (25%) in ωB97M(2) and 0.32 (9.4%) in CCSD(T). On the 3 that burn ligands, the mean absolute error was 1.68 eV (2.7% of the mean size) in ωB97M-V, 1.68 (2.7%) in ωB97M(2) and 0.32 (2.1%) in CCSD(T) (on the 1 that gave a value). No scored case had Rh or Ir.", "enthalpy_at_25_°C_eV": {"ωB97M-V": 21.27, "ωB97M(2)": 21.83}}}, "doses": [{"dose": "Ru(chd)(CO)3", "sum": "Ru(chd)(CO)3(g) → Ru(CO)2* + chd(g) + CO(g)", "steps": [{"step": "Ru(chd)(CO)3(g) → Ru(chd)(CO)3*", "rev-vdW-DF2": [-1.51, 0.0, 3.7, 3.7, 3.6], "r²SCAN+rVV10": [-1.51, 0.0, 3.7, 3.7, 3.6], "optB88-vdW": [-1.68, 0.0, 3.7, 3.7, 3.6], "RPBE": [0.05, 0.05, -3.4, -3.2, -3.1]}, {"step": "Ru(chd)(CO)3* → Ru(chd)(CO)2* + CO*", "note": "Its top is the highest of several saddles.", "rev-vdW-DF2": [-1.05, 0.59, 5.8, 6.8, 7.6], "r²SCAN+rVV10": [-1.01, 0.61, 5.6, 6.6, 7.4], "optB88-vdW": [-0.98, 0.63, 5.4, 6.5, 7.3], "RPBE": [0.87, 2.8, 4.4, 5.5], "bonds_at_the_saddle": "Ru–C 2.83 Å", "log10_prefactor": 12.0}, {"step": "Ru(chd)(CO)2* → Ru(CO)2* + chd*", "note": "Its lowest proposed path had no saddle. Any further barrier is the height of a pose on that path over the lowest one.", "rev-vdW-DF2": [-0.31, 0.77, 6.3, 7.7, 8.7], "r²SCAN+rVV10": [-0.04, 0.98, 4.0, 5.8, 7.0], "optB88-vdW": [-0.43, 0.62, 7.9, 8.9, 9.7], "RPBE": [-0.56, 0.61, 8.0, 9.1, 9.8], "log10_prefactor": 14.4}, {"step": "chd* → chd(g)", "rev-vdW-DF2": [1.75, 1.75, -0.1, 3.1, 5.3], "r²SCAN+rVV10": [1.69, 1.69, 0.6, 3.7, 5.8], "optB88-vdW": [1.82, 1.82, -0.8, 2.5, 4.8], "RPBE": [0.72, 0.72, 10.9, 12.2, 13.0], "log10_prefactor": 18.5}, {"step": "CO* → CO(g)", "rev-vdW-DF2": [0.86, 0.86, 6.8, 8.2, 9.2], "r²SCAN+rVV10": [0.86, 0.86, 6.7, 8.2, 9.1], "optB88-vdW": [0.88, 0.88, 6.6, 8.0, 9.0], "RPBE": [0.59, 0.59, 9.6, 10.5, 11.1], "log10_prefactor": 15.7}]}, {"dose": "Al(N(CH3)2)3", "sum": "3 [Al(N(CH3)2)3]2(g) + Ru(CO)2* → RuAl6(s) + 9 HN(CH3)2(g) + 9 CH3NCH2(g) + 2 CO(g)", "steps": [{"step": "[Al(N(CH3)2)3]2(g) → 2 Al(N(CH3)2)3*", "times": "3", "rev-vdW-DF2": [-4.02, 0.0, 4.7, 4.6, 4.3], "r²SCAN+rVV10": [-4.12, 0.0, 4.7, 4.6, 4.5], "optB88-vdW": [-4.07, 0.0, 4.7, 4.6, 4.5], "RPBE": [-1.45, 0.0, -0.3, -1.7, -2.7]}, {"step": "Al(N(CH3)2)3* → Al(N(CH3)2)2* + N(CH3)2*", "times": "6", "rev-vdW-DF2": [0.3, 0.8, 5.1, 6.5, 7.5], "r²SCAN+rVV10": [0.52, 0.93, 3.7, 5.4, 6.6], "optB88-vdW": [0.36, 0.78, 5.2, 6.6, 7.6], "RPBE": [0.12, 0.64, 6.7, 7.9, 8.7], "bonds_at_the_saddle": "Al–N 3.14 Å", "log10_prefactor": 13.5}, {"step": "Al(N(CH3)2)2* → Al(N(CH3)2)* + N(CH3)2*", "times": "6", "rev-vdW-DF2": [0.53, 0.94, 3.6, 5.3, 6.5], "r²SCAN+rVV10": [0.81, 1.16, 1.3, 3.4, 4.9], "optB88-vdW": [0.52, 0.92, 3.8, 5.5, 6.6], "RPBE": [0.42, 0.98, 3.2, 5.0, 6.2], "bonds_at_the_saddle": "Al–N 3.14 Å", "log10_prefactor": 13.6}, {"step": "Al(N(CH3)2)* → Al* + N(CH3)2*", "times": "6", "rev-vdW-DF2": [0.43, 0.9, 4.3, 5.9, 7.0], "r²SCAN+rVV10": [0.58, 1.13, 1.7, 3.8, 5.2], "optB88-vdW": [0.41, 0.83, 5.0, 6.5, 7.5], "RPBE": [0.29, 0.84, 4.9, 6.4, 7.4], "bonds_at_the_saddle": "Al–N 3.46 Å", "log10_prefactor": 13.7}, {"step": "Ru(CO)2* → Ru(CO)* + CO*", "rev-vdW-DF2": [1.45, 2.0, -8.7, -5.1, -2.5], "r²SCAN+rVV10": [1.65, 2.22, -11.1, -7.0, -4.2], "optB88-vdW": [1.36, 1.98, -8.6, -5.0, -2.4], "RPBE": [1.35, 2.21, -11.0, -7.0, -4.1], "bonds_at_the_saddle": "Ru–C 3.40 Å", "log10_prefactor": 12.5}, {"step": "N(CH3)2* → CH3NCH2* + H*", "times": "9", "rev-vdW-DF2": [0.45, 2.4, 4.3, 5.7], "r²SCAN+rVV10": [0.68, 1.28, 1.3, 3.5, 5.0], "optB88-vdW": [0.35, 1.17, 2.5, 4.5, 5.8], "RPBE": [0.45, 1.16, 2.6, 4.5, 5.9], "bonds_at_the_saddle": "C–H 1.85 Å", "log10_prefactor": 14.7}, {"step": "N(CH3)2* + H* → HN(CH3)2*", "times": "9", "rev-vdW-DF2": [0.11, 1.08, 2.7, 4.7, 6.1], "r²SCAN+rVV10": [-0.16, 0.91, 4.5, 6.2, 7.3], "optB88-vdW": [0.22, 1.23, 1.2, 3.4, 5.0], "RPBE": [0.08, 1.16, 1.9, 4.0, 5.5], "bonds_at_the_saddle": "N–H 1.48 Å", "log10_prefactor": 14.2}, {"step": "HN(CH3)2* → HN(CH3)2(g)", "times": "9", "rev-vdW-DF2": [1.14, 1.14, 5.8, 7.7, 9.0], "r²SCAN+rVV10": [1.22, 1.22, 5.0, 7.0, 8.4], "optB88-vdW": [5.4, 7.4, 8.7], "RPBE": [0.47, 0.47, 12.9, 13.1, 13.1], "log10_prefactor": 17.7}, {"step": "CH3NCH2* → CH3NCH2(g)", "times": "9", "rev-vdW-DF2": [1.63, 1.63, 1.0, 3.9, 5.9], "r²SCAN+rVV10": [1.56, 1.56, 1.7, 4.5, 6.4], "optB88-vdW": [1.72, 1.72, 0.0, 3.1, 5.2], "RPBE": [0.91, 0.91, 8.7, 10.2, 11.3], "log10_prefactor": 18.2}, {"step": "Ru(CO)* → Ru* + CO*", "rev-vdW-DF2": [1.42, 1.91, -8.1, -4.6, -2.2], "r²SCAN+rVV10": [1.49, 1.99, -9.0, -5.4, -2.8], "optB88-vdW": [1.35, 1.91, -8.1, -4.6, -2.2], "RPBE": [1.37, 2.17, -10.9, -7.0, -4.2], "bonds_at_the_saddle": "Ru–C 3.42 Å", "log10_prefactor": 12.2}, {"step": "CO* → CO(g)", "times": "2", "values": "as above"}, {"step": "Ru* → Ru(s)", "reaction_energy_eV": {"rev-vdW-DF2": -1.54, "r²SCAN+rVV10": -1.83, "optB88-vdW": -1.37, "RPBE": -1.11}}, {"step": "4/13 Ru(s) + Al* → 1/13 Ru4Al13(s)", "times": "13/4", "reaction_energy_eV": {"rev-vdW-DF2": -1.43, "r²SCAN+rVV10": -1.78, "optB88-vdW": -1.38, "RPBE": -1.39}}, {"step": "1/11 Ru4Al13(s) + Al* → 4/11 RuAl6(s)", "times": "11/4", "reaction_energy_eV": {"rev-vdW-DF2": -0.8, "r²SCAN+rVV10": -1.06, "optB88-vdW": -0.71, "RPBE": -0.76}}]}]}, "competing_reactions": {"fastest_steps_of_each_reactant_and_ligand": {"Ru(chd)(CO)3*": [{"step": "Ru(chd)(CO)3* → Ru(chd)(CO)2* + CO*", "values": "as above"}, {"step": "Ru(chd)(CO)3* → Ru(cyclo[CH2CHCHCHCHCH])(CO)3* + H*", "rev-vdW-DF2": [-0.2, 0.97, 5.1, 6.7, 7.8], "r²SCAN+rVV10": [0.09, 1.05, 4.3, 6.0, 7.2], "optB88-vdW": [-0.24, 0.98, 5.0, 6.6, 7.7], "RPBE": [-0.09, 0.93, 5.5, 7.0, 8.1], "bonds_at_the_saddle": "C–H 1.65 Å", "log10_prefactor": 15.2}, {"step": "Ru(chd)(CO)3* → Ru(chd)(CO)3(g)", "rev-vdW-DF2": [1.51, 1.51, 3.4, 6.2, 8.1], "r²SCAN+rVV10": [1.51, 1.51, 3.4, 6.2, 8.1], "optB88-vdW": [1.68, 1.68, 1.6, 4.7, 6.8], "RPBE": [-0.05, 0.0, 13.0, 13.1, 13.1], "log10_prefactor": 19.5}], "Al(N(CH3)2)3*": [{"step": "Al(N(CH3)2)3* → Al(N(CH3)2)2* + N(CH3)2*", "values": "as above"}, {"step": "Al(N(CH3)2)3* → Al(N(CH3)2)3(g)", "rev-vdW-DF2": [2.96, 2.96, -10.9, -5.5, -1.8], "r²SCAN+rVV10": [3.12, 3.12, -12.6, -6.9, -3.0], "optB88-vdW": [3.05, 3.05, -11.9, -6.4, -2.5], "RPBE": [1.15, 1.15, 8.4, 10.4, 11.7], "log10_prefactor": 20.5}], "H2*": [{"step": "H2* → H2(g)", "rev-vdW-DF2": [0.05, 0.05, 11.7, 11.7, 11.6], "r²SCAN+rVV10": [0.04, 0.04, 11.8, 11.7, 11.6], "optB88-vdW": [0.06, 0.06, 11.6, 11.6, 11.5], "RPBE": [-0.01, 0.0, 12.3, 12.1, 12.0], "log10_prefactor": 12.1}, {"step": "H2* → 2 H*", "rev-vdW-DF2": [-0.34, 0.86, 1.5, 2.9, 3.9], "r²SCAN+rVV10": [-0.15, 0.84, 1.6, 3.0, 4.0], "optB88-vdW": [-0.44, 0.91, 0.9, 2.4, 3.4], "RPBE": [-0.33, 0.98, 0.2, 1.8, 3.0], "bonds_at_the_saddle": "H–H 1.11 Å", "log10_prefactor": 10.4}], "chd*": [{"step": "chd* → cyclo[CH2CHCHCHCHCH]* + H*", "rev-vdW-DF2": [0.14, 1.09, 3.0, 4.9, 6.2], "r²SCAN+rVV10": [0.38, 1.2, 1.8, 3.9, 5.4], "optB88-vdW": [0.06, 1.07, 3.3, 5.1, 6.4], "RPBE": [0.17, 1.1, 2.9, 4.8, 6.1], "bonds_at_the_saddle": "C–H 1.85 Å", "log10_prefactor": 14.5}, {"step": "chd* → chd(g)", "values": "as above"}], "CO*": [{"step": "CO* → CO(g)", "values": "as above"}, {"step": "CO* → C* + O*", "rev-vdW-DF2": [-0.47, 0.68, 4.5, 5.7, 6.5], "r²SCAN+rVV10": [-0.29, 0.87, 2.5, 4.0, 5.1], "optB88-vdW": [-0.59, 0.61, 5.3, 6.3, 7.0], "RPBE": [-0.27, 1.0, 1.1, 2.9, 4.1], "bonds_at_the_saddle": "C–O 2.13 Å", "log10_prefactor": 11.7}], "N(CH3)2*": [{"step": "N(CH3)2* → CH3NCH2* + H*", "values": "as above"}]}, "the_precursor_alone": {"about": "One dose and purge of the precursor on the clean face at 400 °C, in rev-vdW-DF2's simulation.", "gases_given_off_less_taken_up_per_nm2": {"Ru(chd)(CO)3(g)": -3.6, "CO(g)": 3.3, "C6H6(g)": 3.0, "H2(g)": 2.4, "chd(g)": 0.58, "CH3(g)": 0.29, "CH4(g)": 0.043}, "left_on_each_nm2": {"Ru(CO)2*": 3.5, "O*": 0.37, "Ru(CO)*": 0.069}, "one_of_its_routes": "Ru(chd)(CO)3(g) → Ru(CO)2* + C6H6(g) + CO(g) + H2(g)", "steps": [{"step": "Ru(chd)(CO)3(g) → Ru(chd)(CO)3*", "values": "as above"}, {"step": "Ru(chd)(CO)3* → Ru(cyclo[CH2CHCHCHCHCH])(CO)3* + H*", "values": "as above"}, {"step": "Ru(cyclo[CH2CHCHCHCHCH])(CO)3* → Ru(CO)3* + cyclo[CH2CHCHCHCHCH]*", "rev-vdW-DF2": [-1.98, 0.07, 12.1, 12.3, 12.4], "r²SCAN+rVV10": [-1.94, 0.07, 12.1, 12.3, 12.4], "optB88-vdW": [-1.98, 0.06, 12.2, 12.3, 12.4], "RPBE": [-2.31, 0.02, 12.6, 12.7, 12.7], "bonds_at_the_saddle": "Ru–C 2.73 Å", "log10_prefactor": 12.9}, {"step": "cyclo[CH2CHCHCHCHCH]* → C6H6* + H*", "rev-vdW-DF2": [-0.07, 0.96, 4.8, 6.6, 7.8], "r²SCAN+rVV10": [-0.02, 0.88, 5.7, 7.2, 8.3], "optB88-vdW": [-0.11, 0.94, 5.0, 6.7, 7.8], "RPBE": [-0.12, 0.84, 6.1, 7.6, 8.6], "bonds_at_the_saddle": "C–H 1.70 Å", "log10_prefactor": 15.0}, {"step": "C6H6* → C6H6(g)", "rev-vdW-DF2": [1.11, 1.11, 5.1, 7.1, 8.5], "r²SCAN+rVV10": [1.0, 1.0, 6.4, 8.2, 9.4], "optB88-vdW": [1.15, 1.15, 4.8, 6.8, 8.3], "RPBE": [0.08, 0.08, 13.0, 13.1, 13.1], "log10_prefactor": 16.9}, {"step": "Ru(CO)3* → Ru(CO)2* + CO*", "rev-vdW-DF2": [0.96, 1.55, -3.7, -0.9, 1.1], "r²SCAN+rVV10": [1.76, -6.0, -2.8, -0.6], "optB88-vdW": [0.87, 1.52, -3.4, -0.7, 1.2], "RPBE": [0.83, 1.77, -6.1, -2.9, -0.6], "bonds_at_the_saddle": "Ru–C 3.48 Å", "log10_prefactor": 12.7}, {"step": "CO* → CO(g)", "values": "as above"}, {"step": "2 H* → H2*", "rev-vdW-DF2": [0.34, 1.19, 0.7, 2.8, 4.3], "r²SCAN+rVV10": [0.15, 1.0, 2.8, 4.5, 5.8], "optB88-vdW": [0.44, 1.35, -1.0, 1.4, 3.2], "RPBE": [0.33, 1.31, -0.6, 1.8, 3.5], "bonds_at_the_saddle": "H–H 1.11 Å", "log10_prefactor": 13.3}, {"step": "H2* → H2(g)", "values": "as above"}]}, "by_thermodynamics": {"about": "Each reactant's most favourable overall reaction by itself or with the film, whatever its rate, among the calculated solids and this network's gases, by rev-vdW-DF2's free energy at 300 °C.", "Ru(chd)(CO)3": {"reaction": "2 RuAl(s) + Ru(chd)(CO)3(g) → Al2O3(s) + 3 Ru(s) + 7 C(s) + 2 CH4(g)", "electronic energy, and free energy at 200, 300 and 400 °C with each gas at 1 bar, in eV": {"rev-vdW-DF2": [-11.37, -11.2, -11.16, -11.09], "r²SCAN+rVV10": [-12.07, -11.9, -11.85, -11.79], "optB88-vdW": [-11.87, -11.71, -11.66, -11.59], "RPBE": [-8.23, -8.06, -8.02, -7.95]}, "agreement": "The functionals agree on the sign at 300 °C, where they differ by up to 3.83 eV, or 36% of its mean size."}, "Al(N(CH3)2)3": {"reaction": "4 RuAl(s) + [Al(N(CH3)2)3]2(g) → 6 AlN(s) + 4 Ru(s) + 3 C(s) + 9 CH4(g)", "electronic energy, and free energy at 200, 300 and 400 °C with each gas at 1 bar, in eV": {"rev-vdW-DF2": [-13.65, -18.98, -19.92, -20.84], "r²SCAN+rVV10": [-14.42, -19.75, -20.69, -21.61], "optB88-vdW": [-14.43, -19.76, -20.7, -21.62], "RPBE": [-12.83, -18.16, -19.1, -20.02]}, "agreement": "The functionals agree on the sign at 300 °C, where they differ by up to 1.60 eV, or 8% of its mean size."}, "H2": "none"}, "decomposition_in_the_gas": {"method": "Single points in Gaussian bases in our DFT code, on PBE0-D3(BJ) structures, for the single steps that a search with the learned potential OrbMol-v2 found likeliest. Saddles have transition-state theory's rates, and bonds that break without one a ceiling, from rejoining at every collision. The rates are for 10 Pa of the vapour in 100 Pa of N2, and are forward ones alone, so less is lost where the products rejoin. Surfaces, chains and routes of several steps aren't counted, and can be far faster. Against 5 measured rates of silanes' and aluminium alkyls' eliminations at high pressure, the rates were off by a mean factor of 18.1 in ωB97M-V, 19.8 in PBE0-D3(BJ) and 86.0 in r²SCAN-D4. As free-energy barriers, in ωB97M-V, 8 differences between them of over 0.2 eV (0.68 on average) were 29% off, and 100% had the right sign. So ωB97M-V missed our pass mark (tenfold, with differences under 50% off and 85% right in sign). No transition metal's rate was checked, nor the slowing at low pressure. These rates aren't in the simulation.", "Ru(chd)(CO)3": {"fastest_at_400_°C": "Ru(chd)(CO)3 → Ru(chd)(CO)2 + CO", "doubts": ["A cyclic diene can pass its hydrogens to the metal and on to another ligand, or lose them as H2, in several steps, which the total lacks."], "log10 of a ceiling on the calculated channels' forward rate per second at 200, 300 and 400 °C": {"ωB97M-V": [0.9, 4.0, 5.7], "PBE0-D3(BJ)": [-1.1, 2.3, 4.6], "r²SCAN-D4": [-1.6, 1.9, 4.3], "ωB97M(2)": [-0.6, 2.7, 4.9], "CCSD(T)": [0.6, 3.7, 5.6]}}, "Al(N(CH3)2)3": {"fastest_at_400_°C": "Al(N(CH3)2)3 → AlH(N(CH3)2)2 + CH3NCH2", "doubts": ["These are the rates of the route through single Al(N(CH3)2)3 alone, and neither the vapour's rate nor a ceiling on it: at 300 °C it's mostly oligomers, which may decompose far faster by themselves.", "Some of these results are doubtful; see the notes after them."], "log10 of the calculated channels' forward rate per second at 200, 300 and 400 °C": {"ωB97M-V": [-10.5, -5.0, -1.2], "PBE0-D3(BJ)": [-9.6, -4.3, -0.5], "r²SCAN-D4": [-8.3, -3.2, 0.4], "ωB97M(2)": [-10.5, -5.0, -1.2], "CCSD(T)": [-10.8, -5.3, -1.4]}, "notes_on_the_results": {"doubts": ["The splitting of Al2(N(CH3)2)6 isn't counted as decomposition. In ωB97M-V, under 0.1% of the formula units in 10 Pa are single Al(N(CH3)2)3 at 100 °C, and 16.8% at 400 °C. The total lacks their reactions with each other, and the oligomers' own channels."]}}, "H2": {"fastest_at_400_°C": "H2 → 2 H", "log10 of a ceiling on the calculated channels' forward rate per second at 200, 300 and 400 °C": {"ωB97M-V": [-39.8, -31.6, -25.8], "PBE0-D3(BJ)": [-38.0, -30.1, -24.5], "r²SCAN-D4": [-39.4, -31.3, -25.6], "ωB97M(2)": [-39.8, -31.6, -25.8], "CCSD(T)": [-40.2, -31.9, -26.1]}}}}, "simulated_growth": {"about": "Simulated every 25 °C. Growth is the metal's atoms a nm² in the last cycle, and counts from 0.15. It's unlimited, as in chemical vapour deposition, if it's over 30 or if a dose of the precursor by itself still deposits over a quarter as much after 200 to 1,900 s of it, on the shared steps, which lack any traps or routes that this cycle's add. That deposit may then still be changing, by tenfold or more. What one reactant deposits otherwise is named at about that share, and etching is a net loss of the metal. Such rates assume an endless supply of gas. Self-limited growth needn't be saturated, since the cycle may clear the residues that stop a reactant by itself. A window is where growth is self-limited, the metal's share of the deposit is within 9 at.% of the film's, the precursor doesn't go on depositing with its residues, and no foreign solid is named. One is named only if it's favoured at the end of every dose (in unlimited growth, of the precursor's), among the elements and the incomplete set of compounds, nearly all binary, that were calculated. The face also has to hold over one atom a nm² of each of its foreign elements, even if only in whole ligands, so a solid may be favoured within a window too. Of several, the one that gains most for each of its atoms is named, though another may be more stable. All four functionals put every checked deposition from a halide, a carbonyl or RuO4 too far uphill, by about half of its enthalpy's mean size, so a lack of growth, or etching, may be false even where they agree.", "doubt": "Any metal from the precursor by itself grows at this compound face's rates, though it would soon cover the face, so such growth may be false. The precursor's carbon has no sink in the model's main runs, so any that stays shuts the face, and limits the growth by assumption. A lack of deposition by the precursor alone, or a window's upper end, is therefore no sign that it's stable. In the other limit, if its carbon can also become graphite with no barrier, which may be too easy, the precursor alone first goes on depositing at 425 °C in rev-vdW-DF2. Only bare C atoms and chains become graphite, so any other fragments can jam the face, and delay that by over 100 K.", "rev-vdW-DF2": {"°C": [100, 150, 200, 250, 300, 350, 400], "Ru in a cycle": [0, 0, 0, 0, 0], "Al in a cycle": [0, 0.0067, 1300], "Ru from the precursor alone, with no sink for its carbon": [0, 0, 0, 0, 0, 0, 0.054], "Ru from the precursor alone, if its residues can form solids, and its carbon graphite, with no barrier": [0, 0, 0, 0, 0, 0, 0.054], "atoms from Al(N(CH3)2)3 alone, in one dose after a long exposure of the clean face": [0, 0.089, 0.16, 2.7, 71, 950, 9800], "still_changing_in_the_last_cycle": "225 to 275 and 350 °C", "C left in broken ligands by its first dose": [0], "at_275_°C_where_the_cycles_give_no_growth": {"most_limiting_step": "Ru(CO)* → Ru* + CO*, in the dose and purge of H2. Its barrier on the bare face is 1.91 eV. Made ten times faster both ways, it raises the growth a few cycles later from 2.6e-06 to 2.5e-05, the most of 3 tried that pile up no residue. Over the last 20 of 200 more cycles the mean growth is 6.2e-05 with that haste, and 7.3e-06 without. It makes a bare adatom, which real growth may not need."}}, "r²SCAN+rVV10": {"°C": [100, 150, 200, 250, 300, 350, 400], "Ru in a cycle": [0, 0, 0, 0, 0, 0, 0.0089], "Al in a cycle": [0, 0, 0, 0.0062], "Ru from the precursor alone, with no sink for its carbon": [0, 0, 0, 0, 0, 0, 0], "Ru from the precursor alone, if its residues can form solids, and its carbon graphite, with no barrier": [0, 0, 0, 0, 0, 0, 0], "atoms from Al(N(CH3)2)3 alone, in one dose after a long exposure of the clean face": [0, 0, 0.0086, 0.2, 0.84, 71, 640], "C left in broken ligands by its first dose": [0, 0], "at_350_°C_where_the_cycles_give_no_growth": {"most_limiting_step": "Ru(CO)2* → Ru(CO)* + CO*, in the dose and purge of Al(N(CH3)2)3. Its barrier on the bare face is 2.22 eV. Made ten times faster both ways, it raises the growth a few cycles later from 0.00015 to 0.00025, the most of 50 tried that pile up no residue. Over the last 20 of 200 more cycles the mean growth is 0.0022 with that haste, and 0.00029 without."}}, "optB88-vdW": {"°C": [100, 150, 200, 250, 300, 350, 400], "Ru in a cycle": [0, 0, 0, 0, 0, 0.022, 0.34], "Al in a cycle": [0, 0, 0, 420], "Ru from the precursor alone, with no sink for its carbon": [0, 0, 0, 0, 0, 0, 0.065], "Ru from the precursor alone, if its residues can form solids, and its carbon graphite, with no barrier": [0, 0, 0, 0, 0, 0, 0.065], "atoms from Al(N(CH3)2)3 alone, in one dose after a long exposure of the clean face": [0, 0.02, 0.049, 32, 450, 4200], "still_changing_in_the_last_cycle": "225 to 275 and 350 °C", "C left in broken ligands by its first dose": [0], "at_300_°C_where_the_cycles_give_no_growth": {"most_limiting_step": "Ru(CO)* → Ru* + CO*, in the dose and purge of H2. Its barrier on the bare face is 1.91 eV. Made ten times faster both ways, it raises the growth a few cycles later from 0.00012 to 0.0011, the most of 56 tried that pile up no residue. Over the last 20 of 200 more cycles the mean growth is 0.0014 with that haste, and 0.0003 without. It makes a bare adatom, which real growth may not need."}}, "RPBE": {"outcomes": {"50 to 150 °C": "no growth of RuAl, with solid C favoured", "175 to 225 °C": "no growth of RuAl; the co-reactant by itself, from the clean face, goes on depositing its own metal", "250 to 650 °C": "the cycles deposit an excess of the co-reactant's metal; the co-reactant by itself, from the clean face, goes on depositing its own metal"}, "°C": [100, 150, 200, 250, 300, 350, 400], "Ru in a cycle": [0, 0, 0, 0, 0, 0, 0], "Al in a cycle": [0, 0.22], "Ru from the precursor alone, with no sink for its carbon": [0, 0, 0, 0, 0, 0, 0], "Ru from the precursor alone, if its residues can form solids, and its carbon graphite, with no barrier": [0, 0, 0, 0, 0, 0, 0], "atoms from Al(N(CH3)2)3 alone, in one dose after a long exposure of the clean face": [0, 0.043, 0.2, 1.3], "still_changing_in_the_last_cycle": "150 to 200 °C", "C left in broken ligands by its first dose": [0, 0, 0, 0, 0, 0, 0]}}, "one_simulated_cycle": {"about": "Cycle 43 of rev-vdW-DF2's simulation at 400 °C, on each nm². Only the largest amounts are given.", "doses": [{"dose": "Ru(chd)(CO)3", "gases_given_off_less_taken_up": {"CO(g)": 0.39, "Ru(chd)(CO)3(g)": -0.28, "C6H6(g)": 0.2, "H2(g)": 0.2, "chd(g)": 0.081}, "left_after_its_purge": {"Al*": 8.5, "Ru(CO)2*": 2.8, "Ru(CO)*": 1.2}, "change_in_solids": {"Al(s)": -0.22, "RuAl6(s)": 0.036}}, {"dose": "Al(N(CH3)2)3", "gases_given_off_less_taken_up": {"CH3NCH2(g)": 180000, "AlH(N(CH3)2)2(g)": 180000, "[Al(N(CH3)2)3]2(g)": -71000, "Al(N(CH3)2)3(g)": -37000, "HN(CH3)2(g)": 1900, "AlH2(N(CH3)2)(g)": 820, "H2(g)": 82}, "left_after_its_purge": {"Al*": 8.6, "Ru(CO)2*": 2.6, "Ru(CO)*": 1.2}, "change_in_solids": {"Al(s)": 1300, "RuAl6(s)": 0.061}}, {"dose": "H2", "gases_given_off_less_taken_up": {"CO(g)": 0.23, "H2(g)": -0.024, "NH3(g)": 0.015, "CH3(g)": 0.007}, "left_after_its_purge": {"Al*": 8.6, "Ru(CO)2*": 2.5, "Ru(CO)*": 1.2}, "change_in_solids": {"Al(s)": -0.54, "RuAl6(s)": 0.06}}]}, "simulated_window_up_to_400_°C": {"rev-vdW-DF2": "none", "r²SCAN+rVV10": "none", "optB88-vdW": "none", "RPBE": "none", "agreement": "No functional has one.", "rev-vdW-DF2, if every adsorbate crowds every other": "none"}}